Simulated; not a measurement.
{"formula": "Hf2ZrNi4Sb4", "space_group": "I-42m", "property": "band gap", "method": {"name": "HSE06, without phonons or spin–orbit coupling, but for the values that name the coupling", "program": "dft", "known_error": "In our tests on eight compounds of Cr, Fe, Co or Ni without moments, HSE06's gap was always wider than the measured one, by 0.5 to 2.3 eV, about as much as it lay above plain r²SCAN's."}, "notes": ["HSE06's band edges were sought on its k-mesh, at points where the ground state's bands lie at or near their edges, and where its own levels pointed to a narrower gap. So a place that symmetry doesn't fix is usually taken from those bands, and is only rough.", "The change that spin–orbit coupling makes to the gap is from HSE06 made self-consistent with it.", "Coordinates of k are in the reciprocal axes of the conventional cell."], "structure": {"cell": {"a": 6.053, "c": 11.943}, "sites": [["Hf", "4d", 0, 0.5, 0.25], ["Zr", "2a", 0, 0, 0], ["Ni", "8i", 0.2399, 0.2399, 0.1298], ["Sb", "4c", 0, 0.5, 0], ["Sb", "4e", 0, 0, 0.2631]], "relaxed_in": "r²SCAN", "starting_structure": "a calculated one from the Open Quantum Materials Database"}, "values": {"band_gap_eV": 0.86, "gap_type": "indirect", "valence_top_at": "zone-boundary point k = (0.5, 0.5, 0)", "conduction_bottom_at": "near k = (0.08, 0, 1)", "least_direct_gap_eV": 1.24, "least_direct_gap_at": "Γ", "band_gap_with_spin_orbit_eV": 0.86, "least_direct_gap_with_spin_orbit_eV": 1.24}, "ground_state": {"method": "r²SCAN", "program": "dft", "energy_above_hull_meV_per_atom": 0, "band_gap_eV": 0.8, "band_gap_with_spin_orbit_eV": 0.8, "magnetic_order": "none"}, "run_times": {"this_property": ["HSE06 single point with band energies, 2 runs (11 atoms): 24 s (16 k-points, bands at 1 k-point) and 1.8 min (75 k-points, bands at 9 k-points) on 16 vCPUs (AMD EPYC).", "HSE06+SOC single point with band energies (11 atoms, 16 k-points, bands at 1 k-point): 3.6 min on 16 vCPUs (AMD EPYC).", "Together these used 93 vCPU-minutes."]}}